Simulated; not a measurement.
{"formula": "Au2SnF8", "space_group": "P-1", "property": "effective masses", "method": {"name": "r²SCAN+rVV10 without spin–orbit coupling or phonons, as the bare bands' conductivity masses, averaged over each edge's carriers at 300 K", "program": "The DFT code and BoltzTraP2 26.3.1"}, "notes": ["A carrier's mass is the harmonic mean over directions.", "The distance to the next band is the least at one k-point, among the states within 0.1 eV of the edge.", "Spin–orbit coupling on its heavy atoms can change the masses markedly.", "Coordinates of k are in the reciprocal axes of the conventional cell.", "The remaining notes are on the crystal's structure and ground state.", "In our tests on compounds of Rh, Ir, Pd, Pt or Au with oxygen or a halogen, the gap in r²SCAN+rVV10 was typically 30 to 50% narrower than HSE06's, which may itself be too wide.", "With spin–orbit coupling a gap in r²SCAN+rVV10 is usually too narrow, so it needn't be nearer the real one than the gap without."], "caution": "Some of these results are doubtful; see the notes after them.", "structure": {"cell": {"a": 5.031, "b": 5.66, "c": 6.013, "alpha": 93.98, "beta": 107.46, "gamma": 104}, "sites": [["Au", "2i", 0.244, 0.6529, 0.582], ["Sn", "1a", 0, 0, 0], ["F", "2i", 0.1958, 0.7604, 0.8882], ["F", "2i", 0.2004, 0.2378, 0.8541], ["F", "2i", 0.3129, 0.5629, 0.2979], ["F", "2i", 0.3356, 0.0833, 0.3023]], "relaxed_in": "r²SCAN+rVV10", "starting_structure": "a calculated one from the Alexandria database"}, "values": {"electron_mass_mₑ": 4.7, "electron_masses_by_direction_mₑ": {"at 42° from the normal to the ac plane": 1.9, "at 29° from a": 9.5, "at 34° from b": 47}, "electron_mass_within_layers_mₑ": 3.3, "electron_density_of_states_mass_mₑ": 10, "effective_density_of_conduction_states_at_300_K_per_cm3": 8.3e+20, "conduction_bottom_at": "Γ", "distance_to_the_next_conduction_band_eV": 1.7, "hole_mass_mₑ": 16, "hole_masses_by_direction_mₑ": {"at 35° from the normal to the bc plane": 8.9, "at 38° from the normal to the ac plane": 26, "at 40° from the normal to the ab plane": 31}, "hole_mass_within_layers_mₑ": 16, "hole_density_of_states_mass_mₑ": 20, "effective_density_of_valence_states_at_300_K_per_cm3": 2.2e+21, "valence_top_at": "near k = (0.39, 0.15, −0.58)", "distance_to_the_next_valence_band_eV": 0.01}, "ground_state": {"method": "r²SCAN+rVV10", "program": "dft", "energy_above_hull_meV_per_atom": 23, "magnetic_order": "none"}, "notes_on_the_results": {"notes": ["HSE06 puts the valence top at zone-boundary point k = (0.5, 0, 0), so the holes' masses may differ from these."], "on_the_method": {"known_error": "We have no test on bands as narrow as its electrons' and holes', whose masses depend strongly on the functional, and whose real carriers often hop as small polarons."}}, "run_times": {"this_property": ["r²SCAN+rVV10 single point with band energies, 4 runs (11 atoms, 72 k-points): from 12 s (bands at 197 k-points) to 20 s (bands at 320 k-points) on 16 vCPUs, summing to 68 s.", "r²SCAN+rVV10 single point with band energies (11 atoms, 72 k-points, bands at 1 k-point): 8 s on 4 vCPUs (AMD EPYC).", "BoltzTraP2, band interpolation and Boltzmann transport (11 atoms, 5 bands, 464 irreducible k-points): 8 s on 4 vCPUs (AMD EPYC).", "Together these used 19 vCPU-minutes."]}}